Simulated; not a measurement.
{"formula": "La3Sb5O12", "space_group": "I-43m", "property": "phonon spectrum", "method": {"name": "harmonic phonons by finite displacements in r²SCAN", "program": "The DFT code for the forces and phonopy 4.13 for the interpolation, with our own scripts for the force constants and sums", "known_error": "In our tests of r²SCAN on insulators without moments, the highest optical frequency at Γ, without any longitudinal shift, was typically 1.3% from the measured one (91 crystals) and the entropy at 298 K 1.2% (62), with nine in ten within about 6 and 4%, but one soft polar mode was 30% too low."}, "notes": ["The force constants are from frozen waves at 3 distinct wavevectors, on a superlattice that is at least 19 Å across.", "The LO–TO splitting is from Born charges and ε∞ found by perturbation theory with r²SCAN.", "The optical frequencies at Γ are without the shift of the longitudinal modes.", "The sums over the modes are given whether or not the crystal survives to each temperature, and leave out anharmonicity and thermal expansion.", "An instability between the calculated wavevectors could be missed, as could a weak one to a uniform strain.", "The Debye temperature is that of a Debye spectrum with the same mean frequency, and can lie far from the usual one, which rests on the sound waves.", "The dispersion's lines are in the reciprocal axes of the conventional cell, and run from Γ up to the wave that doubles the primitive cell. A point with * is interpolated, which is least sure for the lowest branches, and can make a real mode imaginary. At ζ = 0 the longitudinal modes have their shift for that direction. Only the lowest and the highest modes are listed, and … stands for the rest.", "The values leave out spin–orbit coupling.", "The remaining notes are on the crystal's structure and ground state.", "The gap in r²SCAN is typically 20 to 30% too narrow, by our tests."], "structure": {"cell": {"a": 11.192}, "sites": [["La", "12d", 0.25, 0.5, 0], ["Sb", "8c", 0.2495, 0.2495, 0.2495], ["Sb", "12e", 0.2798, 0, 0], ["O", "24g", 0.0965, 0.0965, 0.3894], ["O", "24g", 0.1372, 0.1372, 0.6693]], "relaxed_in": "r²SCAN", "starting_structure": "a calculated one from the Materials Project"}, "values": {"has_imaginary_modes": false, "highest_frequency_cm-1": 697, "optical_frequencies_at_gamma_cm-1": [51, 51, 51, 72, 72, 72, 81, 81, 81, 91, 91, 91, 97, 99, 99, 99, 103, 103, 103, 107, 107, 119, 119, 127, 127, 127, 132, 132, 132, 135, 135, 135, 135, 145, 145, 145, 160, 167, 167, 167, 191, 191, 191, 196, 196, 196, 212, 212, 215, 219, 219, 219, 228, 228, 228, 229, 229, 229, 247, 247, 248, 248, 248, 267, 267, 267, 275, 275, 288, 288, 288, 295, 295, 295, 308, 316, 316, 357, 357, 357, 363, 390, 390, 390, 398, 398, 398, 417, 421, 421, 421, 482, 482, 522, 522, 522, 536, 536, 536, 552, 552, 559, 559, 559, 605, 614, 614, 614, 625, 625, 625, 653, 653, 667, 667, 667, 677], "highest_longitudinal_frequency_at_gamma_cm-1": 683, "frequencies_at_zone_boundary_cm-1": {"N": [41, 43, 49, 55, 57, 57, 60, 65, 68, 74, 74, 78, 81, 84, 88, 93, 94, 100, 102, 104, 107, 108, 114, 118, 121, 123, 125, 126, 127, 128, 131, 136, 136, 140, 141, 144, 145, 155, 157, 157, 158, 171, 172, 180, 184, 191, 196, 200, 201, 201, 205, 208, 213, 215, 221, 221, 221, 225, 229, 230, 238, 238, 243, 249, 250, 261, 261, 262, 273, 281, 284, 284, 284, 293, 296, 302, 307, 317, 319, 326, 340, 351, 356, 374, 374, 382, 382, 418, 420, 420, 425, 428, 432, 448, 469, 485, 511, 518, 532, 533, 538, 540, 542, 561, 569, 597, 602, 606, 611, 612, 612, 624, 626, 627, 656, 656, 663, 667, 667, 691], "H": [46, 46, 46, 61, 61, 61, 63, 63, 63, 72, 72, 72, 86, 86, 86, 98, 98, 98, 100, 100, 100, 101, 101, 113, 129, 129, 129, 139, 139, 139, 141, 141, 141, 143, 143, 143, 146, 146, 146, 155, 155, 155, 167, 167, 171, 197, 197, 197, 199, 199, 199, 206, 206, 206, 216, 216, 216, 232, 237, 237, 237, 238, 238, 238, 249, 249, 278, 278, 278, 278, 278, 278, 279, 279, 307, 307, 307, 309, 341, 341, 343, 343, 343, 368, 368, 368, 390, 420, 420, 420, 440, 440, 440, 445, 445, 511, 516, 516, 516, 537, 537, 537, 564, 564, 564, 597, 603, 603, 607, 607, 607, 630, 630, 630, 655, 655, 662, 662, 662, 697]}, "dispersion_cm-1": {"(ζ, 0, 0)": {"ζ = 0": [0, 0, 0, 51, 51, 51, 72, 72, 77, 81, 81, 81, 91, 91, 91, 97, 99, 99, 99, 103, 103, 107, 107, 108, 119, 119, 127, 127, 127, 132, 132, "…", 626, 653, 653, 667, 667, 677, 683], "ζ = 1/2*": [34, 34, 51, 56, 56, 58, 63, 63, 75, 77, 78, 78, 79, 85, 88, 88, 98, 98, 100, 102, 105, 105, "…", 654, 656, 666, 666, 666, 692], "ζ = 1": [46, 46, 46, 61, 61, 61, 63, 63, 63, 72, 72, 72, 86, 86, 86, 98, 98, 98, 100, 100, 100, 101, 101, 113, 129, 129, 129, 139, 139, 139, 141, 141, 141, 143, 143, 143, 146, 146, 146, "…", 607, 607, 607, 630, 630, 630, 655, 655, 662, 662, 662, 697]}, "(ζ, ζ, 0)": {"ζ = 0": [0, 0, 0, 51, 51, 51, 72, 72, 77, 81, 81, 81, 91, 91, 91, 97, 99, 99, 99, 103, 103, 107, 107, 108, 119, 119, 127, 127, 127, 132, 132, "…", 626, 653, 653, 667, 667, 677, 683], "ζ = 1/4*": [25, 27, 41, 52, 53, 53, 65, 66, 75, 78, 81, 82, 85, 86, 89, "…", 654, 667, 667, 670, 688], "ζ = 1/2": [41, 43, 49, 55, 57, 57, 60, 65, 68, 74, 74, 78, 81, 84, 88, "…", 656, 663, 667, 667, 691]}, "(ζ, ζ, ζ)": {"ζ = 0": [0, 0, 0, 51, 51, 51, 72, 72, 77, 81, 81, 81, 91, 91, 91, 97, 99, 99, 99, 103, 103, 107, 107, 108, 119, 119, 127, 127, 127, 132, 132, "…", 626, 653, 653, 667, 667, 677, 683], "ζ = 1/2*": [47, 47, 51, 51, 51, 58, 58, 58, 72, 72, 72, 78, 87, 87, 87, 89, 102, 102, 110, 110, 110, 113, 113, 113, 121, 121, 121, 122, 122, 122, 137, 137, 141, 142, 142, 142, "…", 610, 610, 610, 622, 622, 622, 656, 656, 666, 666, 666, 690], "ζ = 1": [46, 46, 46, 61, 61, 61, 63, 63, 63, 72, 72, 72, 86, 86, 86, 98, 98, 98, 100, 100, 100, 101, 101, 113, 129, 129, 129, 139, 139, 139, 141, 141, 141, 143, 143, 143, 146, 146, 146, "…", 607, 607, 607, 630, 630, 630, 655, 655, 662, 662, 662, 697]}}, "density_of_states": {"bin_width_cm-1": 40, "percent_of_modes": [1, 9, 11, 13, 7, 11, 6, 7, 4, 3, 5, 2, 2, 5, 2, 7, 4, 1]}, "mean_frequency_cm-1": 288, "mean_frequency_by_element_cm-1": {"La": 136, "Sb": 162, "O": 379}, "debye_temperature_of_the_mean_frequency_K": 553, "widest_gap_cm-1": 23, "branch_groups": [{"branches": 114, "range_cm-1": [0, 630], "kinetic_energy_percent": {"O": 58, "Sb": 26, "La": 16}}, {"branches": 5, "range_cm-1": [653, 677], "kinetic_energy_percent": {"O": 93}}, {"branches": 1, "range_cm-1": [683, 697], "kinetic_energy_percent": {"O": 92}}], "zero_point_energy_meV_per_atom": 53.6, "vibrational_free_energy_meV_per_atom": {"50 K": 53, "100 K": 50, "200 K": 37, "298 K": 15, "600 K": -91, "1000 K": -288}, "vibrational_entropy_J_per_K_mol_atoms": {"50 K": 2.6, "100 K": 7.9, "200 K": 17.7, "298 K": 25.3, "600 K": 40.9, "1000 K": 53.2}, "isochoric_heat_capacity_J_per_K_mol_atoms": {"50 K": 4.9, "100 K": 10.7, "200 K": 17.4, "298 K": 20.6, "600 K": 23.6, "1000 K": 24.4}, "isochoric_specific_heat_at_298_K_J_per_g_K": 0.338, "mean_on_site_force_constant_N_per_m": {"La": 199, "Sb": 305, "O": 163}, "rms_displacement_along_one_axis_at_298_K_Å": {"La": 0.084, "Sb": 0.085, "O": 0.101}, "rms_displacement_along_one_axis_at_0_K_Å": {"La": 0.035, "Sb": 0.036, "O": 0.061}}, "ground_state": {"method": "r²SCAN", "program": "dft", "energy_above_hull_meV_per_atom": 0, "magnetic_order": "none"}, "notes_on_the_results": {"notes": ["The zone's boundary is listed only where a wave doubles the cell. The softest mode there has 54% of its kinetic energy on Sb, 34% on La and 12% on O, and moves the atoms mostly across the wavevector."]}, "run_times": {"this_property": ["r²SCAN single point (40 atoms, 16 k-points): 30 s on 4 vCPUs (AMD EPYC).", "r²SCAN single point, 53 runs: from 16 s (40 atoms, 16 k-points) to 44 s (80 atoms, 8 k-points) on 16 vCPUs, summing to 28 min.", "r²SCAN DFPT permittivity and Born charges with their ground state (40 atoms, 3×3×3 k-mesh, further k-points of its own for the field's response): 29 s on 16 vCPUs (AMD EPYC).", "phonopy, phonon spectrum and thermal properties from given force constants (40 atoms): 5 s on 4 vCPUs (AMD EPYC).", "phonopy, phonon density of states from given force constants (40 atoms): 3 s on 4 vCPUs (AMD EPYC).", "phonopy, phonon dispersion from given force constants (40 atoms): 2 s on 4 vCPUs (AMD EPYC).", "Together these used 7.7 vCPU-hours."]}}